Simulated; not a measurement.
{"formula": "La3Pd4Zn7", "space_group": "C2/m", "property": "optical response and colour of a metal", "method": {"name": "r²SCAN", "program": "dft", "known_error": "In our tests on 21 metals, its reflectance near 633 nm missed the measured one by 4 percentage points in the median, but by 19 to 28 in copper, TiN and AuAl₂, and in an earlier test by 38 in VN."}, "notes": ["The spectrum is that of independent particles, without local fields or spin–orbit coupling. The free electrons' damping isn't calculated, but taken as 0.1 eV. The transitions between bands are smeared by 0.1 eV, and their lifetimes, which would smooth peaks and dips, are left out.", "A reflectance is a flat surface's at normal incidence, and the colour is that of its mirror reflection in daylight. They and ε are means over polarisations. The film is free-standing and has that mean ε, and the sunlight is AM1.5G. The sphere is far smaller than the wavelength, and a value for a range is a mean over photon energy.", "r²SCAN misplaces the f levels of La, so the transitions from or to them are unreliable.", "The lowest plasmon is taken as the first energy at which ε₁ rises through zero with an ε₂ under 2, or under 5 if that zero is sharp. The strongest peak of energy loss can lie far higher. Over 8 eV ε₁ often grazes zero, so the plasmon can be many eV wide, and another zero could have counted. Its energy hasn't been tested against measurement."], "values": {"unscreened_plasma_energy_of_free_electrons_eV": 3.56, "least_unscreened_plasma_energy_over_polarisations_eV": 2.85, "polarisation_of_plasmon_and_onset": "in the direction in which the crystal conducts best", "lowest_plasmon_eV": 12.28, "interband_onset_eV": null, "reflectance_percent": {"450 nm": 50, "550 nm": 60, "633 nm": 65, "650 nm": 65}, "permittivity_at_633_nm": {"ε1": -10, "ε2": 18}, "interband_ε2": {"0.5 eV": 101, "0.75 eV": 62, "1 eV": 38, "1.25 eV": 29, "1.5 eV": 25, "2 eV": 17, "3 eV": 9.8, "5 eV": 6.2}, "plasmonic_quality_−ε1/ε2_at_633_nm": 0.57, "colour_CIELAB": {"L*": 82, "a*": -1, "b*": 9, "C*": 9}, "sunlight_absorbed_by_an_opaque_piece_percent": 35, "daylight_through_a_10_nm_film_percent": 29, "width_of_hyperbolic_range_eV": 0.0, "absorption_of_a_small_sphere_in_water_um2_per_um3": {"400 to 700 nm": 22, "700 to 1350 nm": 4.7}, "mean_interband_ε2_from_800_to_2500_nm": 47}, "structure": {"cell": {"a": 15.576, "b": 4.424, "c": 9.349, "beta": 123.7}, "sites": [["La", "2a", 0, 0, 0], ["La", "4i", 0.3016, 0, 0.3008], ["Pd", "4i", 0.1132, 0, 0.8335], ["Pd", "4i", 0.3343, 0, 0.7054], ["Zn", "2c", 0, 0, 0.5], ["Zn", "4i", 0.1316, 0, 0.4113], ["Zn", "4i", 0.3241, 0, 0.9821], ["Zn", "4i", 0.4972, 0, 0.7017]], "relaxed_in": "r²SCAN", "starting_structure": "a calculated one from the Alexandria database"}, "ground_state": {"method": "r²SCAN", "program": "dft", "energy_above_hull_meV_per_atom": 19, "magnetic_order": "none"}, "notes_on_the_results": {"notes": ["The free electrons' plasma energy is 3.56 eV (4.4 along b, 3.3 nearly perpendicular to the bc plane and 2.8 at 7° from c). The plasmon is given for light polarised in the direction in which the crystal conducts best. With the transitions between bands, the lowest plasmon lies at 12.28 eV, where that polarisation's ε₁ rises through zero and ε₂, with the free electrons' part, is 0.94.", "For light polarised in the direction in which the crystal conducts best, the ε₂ of the transitions between bands is already over 1 at 0.3 eV, the lowest energy that is looked at, so no onset is given. A clear window, in which it stays under 1 just above the plasmon, is looked for only where the plasmon lies under 5 eV.", "At 633 nm, depending on the polarisation, the reflectance runs from 63 to 67%, a contrast of 4 points.", "The absorption of a small sphere of it in water has no strong, clear peak between 0.5 and 5 eV, but rises to 80 μm² per μm³ by 5 eV. The sphere's plasmon needs ε₁ near −3.5 and a small ε₂."]}, "run_times": {"this_property": ["r²SCAN single point with independent-particle optics (14 atoms, 240 k-points, 231 bands, k·p interpolation between the k-points): 6.1 min on 4 vCPUs (Intel Xeon 6975P-C)."]}}